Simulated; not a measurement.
{"formula": "MnRhZn", "space_group": "Cm", "property": "relaxed structure and formation energy", "method": {"name": "r²SCAN", "program": "dft", "known_error": "On magnetic metals in our tests, it missed measured formation enthalpies by 0.08 eV per atom and volumes by 2% on average. Its competing phases and elements may have used any of our builds. Put on one zero, their energies agreed within 0.13 meV per atom in nine of ten, but about one magnetic run in fifty ended in another state."}, "notes": ["A learned potential took the relaxation's first steps, and DFT finished it. No distortion of lower symmetry was looked for, except any that an order of spins or orbitals brings, so the crystal may be unstable against one.", "The hull is built from a list of measured and predicted phases of these elements, in the same method. Most of those were relaxed by a learned potential and then loosely by DFT, which in a few left the potential's cell as it was.", "In our tests the cohesive energies of 22 transition metals missed by 0.4 eV per atom on average, and a compound carries its elements' errors in proportion.", "The states at the Fermi level are averaged over about 0.1 eV.", "The crystal's structure is within 0.1 Å of space group Imm2.", "The formation energy is relative to antiferromagnetic δ-Mn (lower in r²SCAN than its usual form), fcc Rh and hcp Zn.", "Our list of phases has no other structure of this formula, so none was compared.", "r²SCAN can give a metal moments that are too large, or that the real one lacks, and can choose the wrong order.", "r²SCAN's large moments on Mn made several metals' volumes over 5% too large in our tests."], "caution": "Some of these results are doubtful; see the notes after them.", "values": {"formation_energy_eV_per_atom": -0.413, "energy_above_hull_meV_per_atom": 0, "cohesive_energy_eV_per_atom": 3.79, "band_gap_eV": 0.0, "states_at_fermi_level_per_eV_per_atom": 0.35, "unenhanced_sommerfeld_coefficient_mJ_per_K2_per_mol_of_atoms": 0.83, "density_g_per_cm3": 8.98, "volume_Å3_per_atom": 13.75, "magnetic_order": "antiferromagnetic", "kind_of_order_is_decided_in_this_method": true, "net_moment_μB_per_formula_unit": 0.0, "dimensions_of_bonding": 3, "is_polar": true, "nearest_neighbours_Å": {"Mn–Rh": 2.6, "Mn–Zn": 2.63}, "neighbours": {"Mn": "5 Rh (2 at 2.60, 2 at 2.65 and 1 at 2.75 Å), 5 Zn (1 at 2.63 and 4 at 2.69 Å) and 2 Mn at 2.86 Å [cuboctahedron]", "Rh": "5 Mn (2 at 2.60, 2 at 2.65 and 1 at 2.75 Å), 5 Zn (2 at 2.64, 2 at 2.65 and 1 at 2.71 Å) and 2 Rh at 2.86 Å [cuboctahedron]", "Zn": "5 Mn (1 at 2.63 and 4 at 2.69 Å), 5 Rh (2 at 2.64, 2 at 2.65 and 1 at 2.71 Å) and 2 Zn at 2.86 Å [cuboctahedron]"}, "lowest_mixture_of_other_formulas": [{"formula": "Mn2Rh", "space_group": "Cmcm", "share_of_atoms": 0.476, "formation_energy_eV_per_atom": -0.39, "structure_is_from": "Alexandria"}, {"formula": "Rh2Zn5", "space_group": "Pbam", "share_of_atoms": 0.333, "formation_energy_eV_per_atom": -0.411, "structure_is_by_analogy": true}, {"formula": "MnRh5Zn6", "space_group": "Immm", "share_of_atoms": 0.191, "formation_energy_eV_per_atom": -0.454, "structure_is_from": "Alexandria"}], "energy_above_that_mixture_meV_per_atom": -4}, "structure": {"cell": {"a": 8.547, "b": 3.568, "c": 2.858, "beta": 108.78}, "sites": [["Mn", "2a", 0, 0, 0], ["Rh", "2a", 0.3398, 0, 0.329], ["Zn", "2a", 0.6751, 0, 0.6686]], "relaxed_in": "r²SCAN", "before_relaxation": {"source": "a calculated one from the Alexandria database", "space_group": "I4mm", "cell": {"a": 3.14, "c": 8.542}, "sites": [["Mn", "2a", 0, 0, 0], ["Rh", "2a", 0, 0, 0.3354], ["Zn", "2a", 0, 0, 0.6687]]}}, "notes_on_the_results": {"notes": ["The crystal's relaxation began in space group I4mm with 3 atoms in the primitive cell, and didn't keep that symmetry.", "Against the structure on which the magnetic orders were first compared, the lowest one's relaxation strains the crystal by up to 12.4%."]}, "run_times": {"relaxation_and_ground_state": ["The learned potential PET-OMat, first guess at the structure, which DFT may not use (3 atoms): 9 s on 4 vCPUs (AMD EPYC).", "r²SCAN single point, 19 runs (spin-polarised): from 3 s (3 atoms, 200 k-points) to 34 s (6 atoms, 588 k-points, light settings) on 4 vCPUs (AMD EPYC), summing to 4.6 min.", "r²SCAN single point, 5 runs (spin-polarised): from 14 s (12 atoms, 432 k-points, light settings) to 32 s (6 atoms, 3,200 k-points) on 16 vCPUs (AMD EPYC), summing to 1.7 min.", "r²SCAN relaxation, 3 runs (spin-polarised): from 13 s (3 atoms, 864 k-points, 4 steps) to 21 s (3 atoms, 864 k-points, 7 steps) on 4 vCPUs (AMD EPYC), summing to 54 s.", "r²SCAN relaxation, 10 runs (spin-polarised): from 8 s (6 atoms, 432 k-points, 2 steps) to 54 s (6 atoms, 525 k-points, 8 steps) on 16 vCPUs (AMD EPYC), summing to 3.3 min.", "r²SCAN single point with band energies (6 atoms, 3,200 k-points, bands at 766 k-points, spin-polarised): 51 s on 16 vCPUs (AMD EPYC).", "Together these used 1.9 vCPU-hours."]}}